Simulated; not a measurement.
{"formula": "YbAl2", "space_group": "Fd-3m", "property": "relaxed structure and ground state", "method": {"name": "r²SCAN", "program": "dft", "spin_orbit_shift_from": {"band gap": "r²SCAN+SOC", "formation energy": "r²SCAN+SOC"}, "in_general": "The crystal is relaxed with density functional theory in a plane-wave PAW code, using r²SCAN, a meta-GGA functional, with spin. DFT starts from a learned potential's guess (PET-MAD or PET-OMat) where that lies near the starting structure, and from the starting structure too where the guess goes far. A few collinear magnetic orders are tried wherever a moment survives, and the relaxation keeps the starting symmetry unless such an order lowers it. All this is at 0 K, for perfectly ordered crystals, without zero-point energy, spin–orbit coupling, a Hubbard U or long-range dispersion forces.", "caveats": ["r²SCAN binds trivalent Yb too weakly, by about 0.6 eV for each Yb atom beyond its usual error, and divalent YbCl₂ by 0.4, in our tests against measurement. It also puts Yb's filled 4f levels too high, which narrows the gap of a compound of divalent Yb or closes it."]}, "notes": ["r²SCAN binds trivalent Yb too weakly, by about 0.6 eV for each Yb atom beyond its usual error, and divalent YbCl₂ by 0.4, in our tests against measurement. It also puts Yb's filled 4f levels too high, which narrows the gap of a compound of divalent Yb or closes it."], "structure": {"origin_choice": 2, "cell": {"a": 7.826}, "sites": [["Yb", "8a", 0.125, 0.125, 0.125], ["Al", "16d", 0.5, 0.5, 0.5]], "relaxed_in": "r²SCAN", "starting_structure": "a calculated one from the Materials Project", "before_relaxation": {"space_group": "Fd-3m", "origin_choice": 2, "cell": {"a": 7.973}, "sites": [["Yb", "8a", 0.125, 0.125, 0.125], ["Al", "16d", 0.5, 0.5, 0.5]]}}, "values": {"volume_Å3_per_atom": 19.97, "density_g_per_cm3": 6.29, "formation_energy_eV_per_atom": -0.492, "cohesive_energy_eV_per_atom": 3.56, "band_gap_eV": 0.0, "formation_energy_with_spin_orbit_eV_per_atom": -0.508, "band_gap_with_spin_orbit_eV": 0.0, "magnetic_order": "none"}, "notes_on_the_results": {"notes": ["Relaxed YbAl₂: space group Fd-3m, 6 atoms in the primitive cell, 19.97 Å³ per atom, 6.29 g/cm³", "Neighbours: Yb has 12 Al at 3.24 Å and 4 Yb at 3.39 Å. Al has 6 Al at 2.77 Å and 6 Yb at 3.24 Å [icosahedron].", "Formation energy: −0.492 eV per atom, from fcc Yb (space group Fm-3m) and fcc Al (space group Fm-3m).", "Magnetism: no moments. No lower state came from starting with parallel or opposed spins.", "Band gap (r²SCAN): none, so it is a metal. The density of states at the Fermi level, averaged over about 0.1 eV, is 0.82 per eV per atom.", "In r²SCAN it is a metal with spin–orbit coupling and without it. The coupling raises the density of states at the Fermi level by 0.79 per eV per atom, to 1.61.", "In r²SCAN the coupling lowers the formation energy by 0.016 eV per atom, to −0.508."]}, "run_times": {"this_calculation": ["r²SCAN single point, 9 runs (6 atoms): from 3 s (7×7×7 k-mesh, light settings) to 17 s (4×4×4 k-mesh, spin-polarised) on 4 vCPUs (AMD EPYC), summing to 75 s.", "r²SCAN single point, 3 runs (12 atoms, spin-polarised, light settings): from 12 s (256 k-points) to 22 s (216 k-points) on 16 vCPUs (AMD EPYC), summing to 48 s.", "r²SCAN relaxation (6 atoms, 7×7×7 k-mesh, 5 steps): 16 s on 4 vCPUs (AMD EPYC).", "r²SCAN single point with band energies (6 atoms, 7×7×7 k-mesh, bands at 72 k-points): 5 s on 4 vCPUs (AMD EPYC).", "r²SCAN single point with density of states (6 atoms, 6×6×6 k-mesh, 12×12×12 k-mesh for the density of states): 5 s on 4 vCPUs (AMD EPYC).", "r²SCAN+SOC single point with density of states (6 atoms, 6×6×6 k-mesh, 12×12×12 k-mesh for the density of states): 14 s on 16 vCPUs (AMD EPYC).", "Together these used 23 vCPU-minutes."]}}